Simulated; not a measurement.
{"formula": "NbSb2", "space_group": "I4/mcm", "property": "relaxed structure and formation energy", "method": {"name": "r²SCAN", "program": "dft", "known_error": "On compounds other than oxides and halides in our tests, it missed measured formation enthalpies by 0.06 eV per atom and volumes by 1.6% on average. Its competing phases and elements may have used any of our builds. Put on one zero, their energies agreed within 0.13 meV per atom in nine of ten, but about one magnetic run in fifty ended in another state."}, "notes": ["A learned potential took the relaxation's first steps, and DFT finished it. No distortion of lower symmetry was looked for, except any that an order of spins or orbitals brings, so the crystal may be unstable against one.", "The values with spin–orbit coupling rest on a further run, with no atom moved. All the others leave it out.", "The hull is built from a list of measured and predicted phases of these elements, in the same method. Most of those were relaxed by a learned potential and then loosely by DFT, which in a few left the potential's cell as it was.", "In our tests the cohesive energies of 22 transition metals missed by 0.4 eV per atom on average, and a compound carries its elements' errors in proportion.", "The states at the Fermi level are averaged over about 0.1 eV.", "The formation energy is relative to bcc Nb and rhombohedral Sb."], "structure": {"cell": {"a": 6.72, "c": 5.903}, "sites": [["Nb", "4a", 0, 0, 0.25], ["Sb", "8h", 0.1516, 0.6516, 0]], "relaxed_in": "r²SCAN", "before_relaxation": {"source": "a calculated one from the Alexandria database", "space_group": "I4/mcm", "cell": {"a": 6.758, "c": 5.891}, "sites": [["Nb", "4a", 0, 0, 0.25], ["Sb", "8h", 0.1523, 0.6523, 0]]}}, "values": {"formation_energy_eV_per_atom": -0.216, "energy_above_hull_meV_per_atom": 103, "cohesive_energy_eV_per_atom": 4.06, "band_gap_eV": 0.0, "states_at_fermi_level_per_eV_per_atom": 0.63, "unenhanced_sommerfeld_coefficient_mJ_per_K2_per_mol_of_atoms": 1.48, "density_g_per_cm3": 8.38, "volume_Å3_per_atom": 22.21, "magnetic_order": "none", "formation_energy_with_spin_orbit_eV_per_atom": -0.214, "band_gap_with_spin_orbit_eV": 0.0, "states_at_fermi_level_with_spin_orbit_per_eV_per_atom": 0.63, "dimensions_of_bonding": 3, "is_polar": false, "nearest_neighbours_Å": {"Sb–Sb": 2.88, "Nb–Sb": 2.95}, "neighbours": {"Nb": "8 Sb at 2.95 Å and 2 Nb at 2.95 Å", "Sb": "1 Sb at 2.88 Å and 4 Nb at 2.95 Å"}, "lowest_mixture_of_other_formulas": [{"formula": "Nb5Sb4", "space_group": "I4/m", "share_of_atoms": 0.6, "formation_energy_eV_per_atom": -0.367, "structure_is_from": "the Materials Project"}, {"formula": "Sb", "share_of_atoms": 0.4}], "energy_above_that_mixture_meV_per_atom": 4}, "measured": ["Measured on NbSb2 (monoclinic, C2/m): density 8.22 g/cm³.", "Measured on NbSb2 (C2/m): volume 22.25 Å³/atom (130 K, diffraction).", "Measured on NbSb2 (C2/m): volume 22.35 Å³/atom (diffraction)."], "notes_on_the_results": {"notes": ["The crystal lies 103 meV per atom above another structure of this formula, a measured one (COD 2009932) in space group C2/m. That structure has a formation energy of −0.319 eV per atom and 22.9 Å³ per atom, and is listed with 6 atoms in its primitive cell. On its own mesh of k-points, that structure's gap is zero in r²SCAN.", "The relaxed crystal is itself among the listed phases, one built by analogy with a form of VSb₂.", "No lower state came from starting with parallel or opposed spins."]}, "run_times": {"relaxation_and_ground_state": ["The learned potential PET-MAD, first guess at the structure, which DFT may not use (6 atoms): 10 s on 4 vCPUs (Intel Xeon).", "r²SCAN single point, 10 runs: from 6 s (6 atoms, 256 k-points, light settings) to 20 s (6 atoms, 256 k-points, spin-polarised, light settings) on 4 vCPUs (Intel Xeon), summing to 2.2 min.", "r²SCAN single point (12 atoms, 128 k-points, spin-polarised, light settings): 16 s on 16 vCPUs (Intel Xeon).", "r²SCAN relaxation (6 atoms, 7×7×7 k-mesh, 5 steps): 17 s on 4 vCPUs (Intel Xeon).", "r²SCAN single point with band energies (6 atoms, 7×7×7 k-mesh, bands at 150 k-points): 23 s on 4 vCPUs (Intel Xeon).", "r²SCAN single point with density of states (6 atoms, 192 k-points, 1,536-point k-mesh for the density of states): 17 s on 4 vCPUs (Intel Xeon).", "r²SCAN+SOC single point with density of states (6 atoms, 192 k-points, 1,536-point k-mesh for the density of states): 7 s on 16 vCPUs (AMD EPYC).", "Together these used 20 vCPU-minutes."]}}